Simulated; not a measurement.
{"material": "amorphous Fe₆₇Co₁₈B₈P₇", "nominal_atomic_percent": {"B": 8.0, "Co": 18.0, "Fe": 67.0, "P": 7.0}, "how_its_cells_were_made": "The learned potential PET-OMat-S 1.0 cooled 4 melts of about 100 atoms (starting temperature 2500 to 2600 K) at 68 to 72 K/ps, with its pressure corrected to DFT's, to 45% of their starting temperature, and then to 300 K in a few ps. VASP, in r²SCAN at one k-point, with collinear spin from a ferromagnetic start, then relaxed each glass's atoms and volume at 0 K. So fast a quench leaves more disorder than a real glass has, and the composition may really crystallise or unmix.", "cell": "Number 2 of 4. One cell's values scatter about the glass's.", "atoms_in_the_cell": {"B": 8, "Co": 19, "Fe": 69, "P": 7}, "structure": {"method": "A learned potential's quench, relaxed in r²SCAN by VASP.", "cubic_cell_side_angstrom": 10.526, "positions_angstrom": {"B": [[1.11, 2.51, 7.18], [1.96, 8.01, 2.61], [4.3, 8.39, 5.28], [5.34, 7.13, 2.59], [4.48, 4.69, 6.53], [8.14, 8.47, 1.54], [9.57, 5.27, 8.74], [7.64, 3.09, 0.6]], "Co": [[9.74, 10.38, 5.85], [0.85, 5.24, 9.54], [6.18, 7.62, 4.72], [8.27, 7.42, 3.19], [1.26, 7.07, 0.87], [6.02, 3.09, 6.61], [7.83, 9.16, 5.17], [3.77, 0.89, 10.48], [5.6, 10.01, 4.56], [0.09, 7.13, 3.1], [8.51, 5.92, 5.01], [8.11, 10.41, 0.89], [8.02, 1.32, 4.4], [8.61, 4.9, 2.57], [2.67, 5.3, 5.71], [4.95, 10.4, 8.62], [9.14, 4.36, 0.04], [6.49, 7.22, 0.91], [7.2, 3.46, 9.19]], "Fe": [[5.83, 5.08, 8.16], [7.27, 0.09, 8.98], [10.38, 1.22, 4.07], [8.66, 8.95, 7.68], [5.8, 9.14, 6.74], [3.66, 7.42, 1.12], [0.93, 9.6, 3.52], [4.64, 3.97, 4.41], [6.01, 8.03, 8.81], [7.35, 3.58, 4.66], [3.27, 5.0, 8.24], [4.88, 2.29, 8.51], [9.7, 2.28, 6.21], [4.82, 6.25, 9.92], [10.34, 7.55, 9.42], [4.01, 8.46, 3.22], [8.3, 4.51, 7.0], [0.57, 2.96, 0.45], [4.45, 0.85, 6.41], [8.7, 2.23, 2.17], [10.45, 0.67, 1.56], [1.37, 3.25, 5.01], [10.24, 8.81, 1.23], [2.68, 4.96, 0.53], [6.84, 5.01, 0.56], [4.65, 5.19, 1.95], [4.33, 6.29, 4.35], [3.09, 10.19, 4.54], [6.24, 5.39, 5.74], [1.35, 0.55, 10.17], [2.93, 9.04, 9.44], [4.76, 3.74, 10.43], [8.9, 1.76, 10.13], [2.38, 9.62, 1.38], [10.0, 3.28, 8.55], [4.44, 2.47, 2.18], [2.62, 0.82, 8.13], [0.71, 9.29, 7.99], [6.42, 8.94, 2.64], [1.57, 0.94, 5.92], [7.33, 7.12, 6.86], [9.13, 6.58, 0.89], [2.07, 3.01, 9.02], [5.61, 1.79, 4.44], [3.25, 9.2, 6.97], [2.38, 6.02, 2.95], [0.38, 5.05, 1.79], [9.91, 8.0, 5.29], [2.27, 7.62, 4.85], [6.51, 3.38, 2.37], [9.8, 6.61, 7.21], [8.04, 8.45, 10.05], [9.62, 3.8, 4.41], [2.41, 3.72, 2.8], [6.7, 0.84, 2.48], [4.46, 6.9, 6.89], [2.11, 1.25, 2.38], [4.43, 0.11, 2.31], [8.93, 9.83, 3.2], [5.38, 9.46, 0.29], [1.77, 7.09, 7.28], [0.86, 4.59, 7.15], [6.15, 1.55, 0.23], [3.2, 3.01, 6.69], [6.58, 5.62, 3.31], [0.48, 5.75, 4.97], [7.2, 0.61, 6.47], [7.81, 6.23, 9.11], [10.47, 1.01, 8.17]], "P": [[8.11, 2.08, 7.85], [2.78, 2.67, 0.66], [3.28, 1.98, 4.38], [0.31, 2.89, 2.69], [2.51, 6.79, 9.52], [1.21, 9.26, 5.85], [9.74, 10.01, 9.76]]}}, "density": {"method": "The volume that VASP's r²SCAN gave after the learned potential's quench.", "known_error": "Against 31 measured amorphous metals it was 3% high on average, and its root-mean-square error in a change was 9%.", "g_per_cm3": 7.51}}